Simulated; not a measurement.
{"material": "amorphous SiO₂/largely crystalline HfO₂ with an oxide layer of 50% Ge and 50% Nb", "family": "dipole layers between amorphous silica and largely crystalline hafnia", "design": {"dopant": "Nb", "codopant": "Ge", "share": 50}, "added_cations_1e14_per_cm2": {"Ge": 3.63, "Nb": 3.63}, "method": "Learned potentials made this structure. NEP89 quenched the two films, and PET-MAD relaxed them, and then, with every mass set to 25 u, melted the middle of the stack at 5000 K, held it at 3200 K for 4.5 ps, cooled it to 1400 K in 9 ps and then to 100 K, and relaxed it. r²SCAN at 500 eV (PAW, Γ point, dipole correction) then relaxed it for up to 12 steps, towards 0.12 eV/Å. Atoms tagged 0 stayed where the potentials put them, and those tagged 2 moved as one body. The undoped stacks' and crystalline oxides' values were calculated beforehand in the DFT code, with the same PAW files. A threshold shift is the vacuum step of a blank, which is the same stack with a layer of HfO₂, less this stack's.", "check_against_measurements": "This method missed its check: for six elements, differences between mean shifts were 0.32 V off, where 0.25 was allowed and predicting no change gives 0.44. That supports a large change's direction, and not its size. The other quantities are unchecked. No measured shift was compared for Ge. No measured shift was compared for Nb.", "limits": "There is no silicon channel, gate metal or fixed charge, and the layer was put at the interface by hand. The potentials have no explicit long-range electrostatics. PET-MAD's energies favour large dipoles more than r²SCAN's do, so it probably exaggerates differences between layers. The slab's free faces can set its gap. The melt's height is fixed by an assumed volume for each oxide, which the added thickness mostly repeats.", "note": "This is one small glass. Its step scatters from glass to glass by 0.6 to 1.2 V, depending on the layer, so only the mean of many is a prediction. A state's shares are as the DFT code divides it among the atoms, and another division would give other shares.", "zero_of_the_shifts": "The blank only adds HfO₂ to HfO₂, which should shift nothing, yet its vacuum step lies 0.26 ± 0.05 V from that of the stack with no layer, for an unknown cause. So the zero of these shifts is unsure by about that much, and those from the blank were mostly more negative than the measured ones. This layer's mean shift is negative from the blank and positive from the stack with no layer, so the calculation doesn't show which way it moves a threshold.", "threshold_shift_of_all_cells_V": {"mean": -0.135, "standard_error": 0.064, "cells": 125, "mean_from_the_stack_with_no_layer": 0.124}, "r2SCAN": {"vacuum_step_hafnia_less_silica_eV": -0.68, "slab_gap_eV": 2.939, "highest_filled_state_shares": {"O": 0.96, "Si": 0.0, "Hf": 0.04, "Nb": 0.01, "Ge": 0.0}, "lowest_empty_state_shares": {"O": 0.34, "Si": 0.01, "Hf": 0.01, "Nb": 0.6, "Ge": 0.04}, "threshold_shift_V": -0.87, "largest_force_left_eV_per_angstrom": 0.535, "dopants": {"Ge": {"effective_coordination_number": 3.97, "oxygen_bond_angstrom": 1.758, "share_of_its_oxygens_on_Si": 0.46, "share_of_its_oxygens_on_Hf": 0.15}, "Nb": {"effective_coordination_number": 4.5, "oxygen_bond_angstrom": 1.905, "share_of_its_oxygens_on_Si": 0.33, "share_of_its_oxygens_on_Hf": 0.5}}, "Si_O_Si_bridges": 41, "oxygens_on_one_Si": 14, "O_O_bonds": 0}, "structure_from_the_learned_potentials": {"cell_angstrom": [10.5, 10.5, 30.0], "elements": "O O Si O O O O O O O Si O O O Si Si O O Si Si O O Si Si O O Si O Si Si O Si Si Si Si Si O Si Si O Si O Si O O O O O Si O O O O O O Si O O O O O O O Si O O Si O O O O O Hf O O Hf O O O O O Hf Hf Hf O Hf O O O O Hf O O O Hf O O Hf Hf O O O O O O O Hf O O O Hf Hf Hf O O O O O O O O Hf O O O Hf Hf Hf O Hf O Hf O O Hf O O O O Hf Hf Hf O O Nb O O Ge O O O O O O Nb O O Ge O Ge O O Nb O O O O Ge Nb O", "tags": "01011101001011010000100101111100011100000000010100001111011111011111100021121221221111222221221111221121121221112112212122112112122221121122122111111111111111111111111111", "positions_angstrom": [[8.918, 8.432, 8.587], [2.601, 0.577, 11.71], [9.775, 1.052, 7.353], [8.032, 10.291, 10.35], [8.707, 1.536, 13.772], [5.494, 0.696, 11.124], [4.837, 8.443, 8.185], [5.928, 1.613, 13.858], [6.283, 1.078, 8.801], [0.777, 1.049, 6.766], [5.312, 0.109, 14.242], [5.702, 6.305, 5.756], [0.434, 9.875, 10.377], [5.098, 6.854, 10.217], [7.134, 6.383, 6.629], [1.395, 1.634, 15.498], [3.78, 4.45, 5.502], [2.109, 9.531, 5.641], [1.842, 8.138, 6.482], [5.511, 2.351, 8.155], [10.448, 3.504, 13.456], [2.535, 3.349, 7.455], [4.111, 5.93, 6.152], [7.907, 3.926, 10.588], [6.579, 3.515, 7.932], [0.795, 1.082, 14.112], [1.262, 0.819, 10.766], [3.919, 5.365, 11.824], [10.252, 1.916, 13.19], [9.452, 9.925, 9.592], [4.159, 5.885, 7.776], [8.142, 3.76, 7.654], [2.794, 3.078, 9.024], [6.797, 2.069, 17.156], [2.512, 4.612, 11.581], [10.229, 4.848, 12.553], [8.94, 2.442, 7.054], [2.239, 0.499, 6.339], [9.228, 8.556, 6.996], [8.087, 7.658, 6.227], [5.133, 6.892, 8.619], [8.111, 5.044, 6.629], [3.501, 2.99, 6.191], [4.367, 2.756, 9.224], [4.866, 2.257, 6.681], [0.13, 1.612, 11.657], [2.849, 6.98, 5.833], [6.523, 4.762, 10.861], [3.508, 9.333, 8.514], [3.264, 0.193, 7.62], [6.653, 6.576, 8.171], [2.259, 8.384, 8.051], [4.168, 0.154, 15.368], [1.128, 5.379, 11.924], [2.621, 3.42, 12.703], [4.088, 10.43, 11.465], [0.204, 7.961, 6.539], [2.412, 4.287, 10.008], [7.513, 2.359, 10.835], [5.95, 6.51, 12.795], [4.597, 9.886, 12.944], [2.737, 2.53, 15.346], [8.663, 4.085, 9.165], [6.865, 0.953, 10.313], [3.695, 9.576, 10.112], [9.109, 4.456, 11.49], [5.423, 5.824, 11.407], [1.879, 1.802, 9.587], [9.632, 6.008, 13.479], [9.102, 10.183, 6.744], [2.8, 1.732, 5.408], [9.939, 0.973, 8.973], [10.297, 7.97, 24.165], [5.03, 10.006, 20.875], [1.48, 4.719, 17.534], [6.797, 2.722, 24.168], [1.182, 5.417, 20.854], [1.55, 4.016, 24.539], [3.297, 1.247, 22.778], [3.33, 4.576, 19.39], [10.295, 9.222, 22.581], [3.297, 2.721, 24.165], [6.856, 9.095, 20.553], [8.647, 1.196, 19.234], [9.94, 5.353, 18.838], [8.169, 6.444, 19.121], [8.547, 1.577, 24.592], [3.297, 6.498, 22.78], [6.798, 6.497, 22.779], [8.545, 9.266, 24.54], [8.547, 5.385, 23.067], [8.561, 2.571, 20.732], [10.298, 6.5, 22.776], [1.546, 1.575, 24.59], [0.812, 9.258, 17.347], [8.621, 7.883, 20.473], [0.219, 2.596, 16.075], [10.223, 3.853, 20.505], [3.297, 7.971, 24.167], [5.046, 1.575, 24.591], [1.546, 10.063, 20.927], [3.271, 7.328, 19.981], [10.296, 1.248, 22.779], [4.682, 4.424, 14.445], [6.644, 5.129, 18.792], [5.048, 6.825, 24.592], [4.827, 6.05, 19.225], [6.796, 9.221, 22.583], [10.296, 3.972, 22.585], [8.64, 10.422, 20.944], [10.255, 9.13, 20.459], [7.016, 9.387, 17.145], [6.798, 7.97, 24.166], [6.152, 7.578, 19.532], [8.365, 7.757, 14.758], [5.043, 4.016, 24.54], [8.543, 4.017, 24.541], [7.199, 2.588, 18.63], [6.797, 1.248, 22.78], [5.229, 2.555, 20.75], [8.549, 6.825, 24.592], [5.047, 0.135, 23.067], [10.126, 10.296, 18.773], [9.968, 2.764, 18.605], [3.297, 3.971, 22.582], [3.295, 2.866, 20.37], [6.758, 3.737, 20.475], [1.546, 0.136, 23.064], [5.31, 5.276, 20.985], [5.047, 5.386, 23.067], [5.046, 9.265, 24.54], [8.545, 0.136, 23.066], [6.796, 3.97, 22.584], [1.322, 2.693, 20.642], [3.26, 9.318, 20.248], [1.545, 9.266, 24.538], [5.244, 1.725, 17.114], [0.65, 7.902, 19.055], [3.297, 9.22, 22.582], [10.297, 2.721, 24.168], [1.73, 6.112, 19.113], [1.546, 5.386, 23.067], [1.546, 6.825, 24.592], [7.162, 10.237, 18.982], [10.355, 4.025, 17.247], [9.515, 9.538, 12.911], [5.084, 9.479, 17.549], [5.173, 6.116, 14.335], [9.901, 9.725, 15.906], [1.413, 7.652, 16.32], [3.943, 7.249, 14.824], [2.076, 5.265, 14.978], [6.667, 9.837, 14.898], [8.428, 5.17, 20.905], [8.744, 9.569, 14.438], [8.074, 7.81, 17.63], [7.258, 3.059, 15.967], [2.744, 6.607, 15.964], [7.589, 4.251, 13.729], [3.016, 3.918, 14.348], [3.426, 1.314, 18.983], [1.816, 0.481, 16.559], [8.244, 5.842, 14.784], [7.832, 0.793, 16.966], [3.519, 6.36, 17.527], [6.481, 6.161, 15.472], [9.182, 5.186, 16.232], [7.316, 2.616, 14.263], [3.837, 0.387, 17.317], [2.67, 9.478, 18.276]]}, "structure_after_r2SCAN": {"cell_angstrom": [10.5, 10.5, 30.0], "elements": "O O Si O O O O O O O Si O O O Si Si O O Si Si O O Si Si O O Si O Si Si O Si Si Si Si Si O Si Si O Si O Si O O O O O Si O O O O O O Si O O O O O O O Si O O Si O O O O O Hf O O Hf O O O O O Hf Hf Hf O Hf O O O O Hf O O O Hf O O Hf Hf O O O O O O O Hf O O O Hf Hf Hf O O O O O O O O Hf O O O Hf Hf Hf O Hf O Hf O O Hf O O O O Hf Hf Hf O O Nb O O Ge O O O O O O Nb O O Ge O Ge O O Nb O O O O Ge Nb O", "tags": "01011101001011010000100101111100011100000000010100001111011111011111100021121221221111222221221111221121121221112112212122112112122221121122122111111111111111111111111111", "positions_angstrom": [[8.918, 8.432, 8.587], [2.612, 0.496, 11.692], [9.775, 1.052, 7.353], [8.029, 10.267, 10.339], [8.758, 1.198, 13.766], [5.471, 0.708, 11.111], [4.837, 8.443, 8.185], [5.977, 1.264, 13.93], [6.283, 1.078, 8.801], [0.777, 1.049, 6.766], [5.381, -0.298, 14.156], [5.702, 6.305, 5.756], [0.443, 9.831, 10.331], [5.049, 6.761, 10.217], [7.134, 6.383, 6.629], [1.516, 0.97, 15.379], [3.78, 4.45, 5.502], [2.109, 9.531, 5.641], [1.842, 8.138, 6.482], [5.511, 2.351, 8.155], [10.389, 3.235, 13.542], [2.535, 3.349, 7.455], [4.111, 5.93, 6.152], [7.903, 3.891, 10.6], [6.579, 3.515, 7.932], [0.832, 0.67, 13.934], [1.288, 0.765, 10.736], [3.841, 5.231, 11.826], [10.275, 1.657, 13.184], [9.451, 9.911, 9.582], [4.159, 5.885, 7.776], [8.142, 3.76, 7.654], [2.794, 3.078, 9.024], [6.901, 1.107, 17.089], [2.428, 4.468, 11.616], [10.141, 4.647, 12.751], [8.94, 2.442, 7.054], [2.239, 0.499, 6.339], [9.228, 8.556, 6.996], [8.087, 7.658, 6.227], [5.133, 6.892, 8.619], [8.111, 5.044, 6.629], [3.501, 2.99, 6.191], [4.367, 2.756, 9.224], [4.866, 2.257, 6.681], [0.124, 1.516, 11.618], [2.849, 6.98, 5.833], [6.481, 4.677, 10.821], [3.508, 9.333, 8.514], [3.264, 0.193, 7.62], [6.653, 6.576, 8.171], [2.259, 8.384, 8.051], [4.168, -0.433, 15.203], [1.042, 5.169, 12.1], [2.614, 3.164, 12.589], [4.103, 10.365, 11.436], [0.204, 7.961, 6.539], [2.316, 4.25, 10.015], [7.542, 2.314, 10.825], [5.876, 6.262, 12.828], [4.654, 9.645, 12.784], [2.813, 1.93, 15.16], [8.663, 4.085, 9.165], [6.86, 0.93, 10.314], [3.694, 9.538, 10.09], [9.023, 4.389, 11.63], [5.346, 5.693, 11.392], [1.908, 1.764, 9.576], [9.523, 5.723, 13.791], [9.102, 10.183, 6.744], [2.8, 1.732, 5.408], [9.939, 0.973, 8.973], [10.229, 6.888, 24.134], [4.967, 8.943, 20.769], [1.408, 3.823, 17.521], [6.728, 1.641, 24.136], [1.147, 4.368, 20.85], [1.481, 2.934, 24.508], [3.228, 0.165, 22.746], [3.255, 3.629, 19.327], [10.227, 8.14, 22.55], [3.228, 1.639, 24.134], [6.812, 8.076, 20.466], [8.633, 0.152, 19.218], [9.914, 4.382, 18.891], [8.086, 5.364, 19.153], [8.479, 0.495, 24.56], [3.228, 5.416, 22.748], [6.73, 5.415, 22.748], [8.477, 8.184, 24.508], [8.479, 4.303, 23.035], [8.527, 1.51, 20.734], [10.229, 5.418, 22.744], [1.477, 0.493, 24.558], [0.934, 8.603, 17.319], [8.593, 6.857, 20.396], [0.296, 1.801, 16.061], [10.181, 2.801, 20.48], [3.229, 6.889, 24.135], [4.978, 0.493, 24.56], [1.491, 9.053, 20.921], [3.273, 6.284, 19.994], [10.228, 0.167, 22.748], [4.692, 4.006, 14.408], [6.58, 4.018, 18.76], [4.979, 5.743, 24.56], [4.791, 4.993, 19.179], [6.728, 8.139, 22.552], [10.228, 2.89, 22.554], [8.56, 9.378, 20.902], [10.223, 8.105, 20.423], [7.041, 8.273, 16.908], [6.73, 6.888, 24.135], [6.15, 6.493, 19.526], [8.387, 7.535, 15.244], [4.974, 2.934, 24.509], [8.475, 2.935, 24.51], [7.131, 1.425, 18.655], [6.729, 0.166, 22.748], [5.14, 1.48, 20.737], [8.481, 5.743, 24.56], [4.978, -0.947, 23.035], [10.156, 9.342, 18.765], [9.85, 1.809, 18.553], [3.228, 2.889, 22.55], [3.241, 1.91, 20.284], [6.682, 2.632, 20.459], [1.477, -0.946, 23.033], [5.229, 4.185, 20.942], [4.978, 4.304, 23.036], [4.978, 8.183, 24.508], [8.477, -0.946, 23.035], [6.728, 2.888, 22.552], [1.281, 1.641, 20.567], [3.18, 8.239, 20.239], [1.476, 8.184, 24.506], [5.354, 0.929, 16.901], [0.767, 7.003, 19.078], [3.229, 8.138, 22.551], [10.229, 1.639, 24.136], [1.686, 5.134, 19.126], [1.478, 4.304, 23.036], [1.477, 5.743, 24.56], [7.295, 9.022, 18.792], [10.272, 3.146, 17.245], [9.436, 9.021, 13.005], [5.138, 8.644, 17.266], [5.123, 5.724, 14.323], [10.214, 9.281, 15.801], [1.342, 6.95, 16.341], [3.798, 6.718, 14.854], [2.019, 4.629, 15.005], [6.689, 9.345, 14.664], [8.34, 4.102, 20.877], [8.83, 9.346, 14.556], [7.994, 6.583, 17.492], [7.531, 2.249, 16.138], [2.694, 5.936, 15.997], [7.512, 3.962, 14.099], [3.041, 3.411, 14.28], [3.47, 0.666, 18.7], [1.97, -0.213, 16.421], [8.243, 5.567, 15.189], [7.862, -0.21, 16.82], [3.472, 5.517, 17.515], [6.362, 6.001, 15.532], [9.2, 4.435, 16.302], [7.362, 2.252, 14.395], [3.94, -0.38, 17.172], [2.757, 8.726, 18.276]]}, "run_times": ["melt and quench of 2 cells with the learned potential PET-MAD, 64 runs (170 atoms): 2,487 to 5,472 s each on 4 vCPUs (AMD EPYC, Intel Xeon).", "r²SCAN relaxation, 128 runs (170 atoms): 121 to 1,749 s each on 16 vCPUs (AMD EPYC, Intel Xeon).", "HSE06 single point, 4 runs (170 atoms): 461 to 986 s each on 16 vCPUs (AMD EPYC, Intel Xeon)."]}